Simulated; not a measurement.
{"formula": "Sr2OIF", "space_group": "Cmme", "property": "relaxed structure and formation energy", "method": {"name": "r²SCAN+rVV10", "program": "dft"}, "notes": ["A learned potential took the relaxation's first steps, and DFT finished it. No distortion of lower symmetry was looked for, except any that an order of spins or orbitals brings, so the crystal may be unstable against one.", "The values with spin–orbit coupling rest on a further run, with no atom moved. All the others leave it out.", "The hull is built from a list of measured and predicted phases of these elements, in the same method. Most of those were relaxed by a learned potential and then loosely by DFT, which in a few left the potential's cell as it was.", "Our list of phases has no other structure of this formula, so none was compared.", "The gap in r²SCAN+rVV10 is typically 20 to 30% too narrow, by our tests."], "values": {"formation_energy_eV_per_atom": -3.109, "energy_above_hull_meV_per_atom": 13, "cohesive_energy_eV_per_atom": 4.92, "band_gap_eV": 3.49, "gap_is_direct": false, "least_direct_gap_eV": 3.5, "density_g_per_cm3": 4.62, "volume_Å3_per_atom": 24.22, "magnetic_order": "none", "formation_energy_with_spin_orbit_eV_per_atom": -3.104, "band_gap_with_spin_orbit_eV": 3.49, "least_direct_gap_with_spin_orbit_eV": 3.49, "dimensions_of_bonding": 3, "is_polar": false, "nearest_neighbours_Å": {"Sr–O": 2.33, "Sr–F": 2.49, "Sr–I": 3.66}, "neighbours": {"Sr": "2 O at 2.33 Å, 2 F at 2.49 Å, 3 Sr (1 at 3.54 and 2 at 3.76 Å) and 4 I (1 at 3.66, 2 at 3.75 and 1 at 3.81 Å) [SrO₂F₂I₄ square antiprism; 1 more I at 4.46 Å]", "O": "4 Sr at 2.33 Å", "I": "8 Sr (2 at 3.66, 4 at 3.75 and 2 at 3.81 Å)", "F": "4 Sr at 2.49 Å"}, "lowest_mixture_of_other_formulas": [{"formula": "SrIF", "space_group": "P4/nmm", "share_of_atoms": 0.6, "formation_energy_eV_per_atom": -3.175, "structure_is_from": "the Materials Project"}, {"formula": "SrO", "space_group": "Fm-3m", "share_of_atoms": 0.4, "formation_energy_eV_per_atom": -3.043, "structure_is_from": "the Materials Project"}], "energy_above_that_mixture_meV_per_atom": 13}, "structure": {"cell": {"a": 6.032, "b": 13.343, "c": 6.017}, "sites": [["Sr", "8m", 0, 0.0839, 0.2283], ["O", "4a", 0.25, 0, 0], ["I", "4g", 0, 0.25, 0.744], ["F", "4b", 0.25, 0, 0.5]], "relaxed_in": "r²SCAN+rVV10", "before_relaxation": {"source": "a calculated one, made by putting other elements into a structure from the Materials Project or the Crystallography Open Database and relaxing it with the learned potential PET-OMat", "space_group": "Cmme", "cell": {"a": 6.115, "b": 13.759, "c": 6.13}, "sites": [["Sr", "8m", 0, 0.0817, 0.2261], ["O", "4a", 0.25, 0, 0], ["I", "4g", 0, 0.25, 0.7486], ["F", "4b", 0.25, 0, 0.5]]}}, "notes_on_the_results": {"notes": ["Through its 2 O, 4 I and 2 F, Sr shares faces with 5 Sr, edges with 8 Sr, and corners with 8 Sr.", "The formation energy is relative to fcc Sr (ferromagnetic in r²SCAN+rVV10, unlike the real metal; the moments lower that metal by about 8 meV per Sr atom), O₂ molecules, solid I₂ and F₂ molecules.", "No moments survive from a start with parallel spins.", "The band gap is indirect, from the zone-boundary point k = (0, 0, 0.5) to Γ. The least direct gap lies at Γ. Here k is in the reciprocal axes of the conventional cell."], "on_the_method": {"known_error": "On compounds with a large volume per atom in our tests, it missed measured formation enthalpies by 0.06 eV per atom and volumes by 1.7% on average. Its competing phases and elements may have used any of our builds. Put on one zero, their energies agreed within 0.13 meV per atom in nine of ten, but about one magnetic run in fifty ended in another state."}}, "run_times": {"relaxation_and_ground_state": ["The learned potential PET-MAD, first guess at the structure, which DFT may not use (10 atoms): 14 s on 4 vCPUs (Intel Xeon).", "r²SCAN+rVV10 single point, 3 runs (10 atoms): from 9 s (36 k-points) to 19 s (144 k-points) on 4 vCPUs (Intel Xeon), summing to 42 s.", "r²SCAN+rVV10 relaxation (10 atoms, 36 k-points, 6 steps): 16 s on 4 vCPUs (Intel Xeon).", "r²SCAN+rVV10 single point with band energies (10 atoms, 36 k-points, bands at 64 k-points): 5 s on 16 vCPUs (AMD EPYC).", "r²SCAN+rVV10 single point with band energies (10 atoms, 36 k-points, bands at 15 k-points): 11 s on 4 vCPUs (Intel Xeon).", "r²SCAN+rVV10+SOC single point with band energies (10 atoms, 36 k-points, bands at 11 k-points): 6 s on 16 vCPUs (AMD EPYC).", "Together these used 8.5 vCPU-minutes."]}}